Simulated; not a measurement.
{"formula": "Y2Ir3Al9", "space_group": "Cmcm", "property": "orbital make-up of the electronic states", "method": {"name": "r²SCAN, with Löwdin's projections of the states", "program": "our DFT code", "known_error": "In our tests on 61 crystals, our DFT code and VASP agreed within 0.05 eV on a centre and 1 point on a share nine times in ten, but another choice of orbitals often changes a share by 10 to 60% of itself, and typically moves a centre by 0.1 eV, or by 0.3 for an early metal's d and 0.7 for a metal's p."}, "notes": ["Our DFT code projects the states on free atoms' orbitals, made orthogonal by Löwdin's method, and our own script averages over energy, so counts and shares are approximate.", "A shell's centre is the mean energy of the middle 80% of its filled states, over all its element's atoms, and its marks are the means around their 10% and 90% points. Its count includes its share of the bonds, so a formally empty shell has one too.", "Energies are from the Fermi level, and states are counted down to −12 eV, or −17 for Y 4d and Al 3p. A shell may have gaps between its marks, so its centre is a mean and needn't be a level. Weight in a distant band can pull a mark far out, and the centre too.", "Densities of states are of both spins, and are converged to about 5%, except beside narrow peaks and in dips. Those at the Fermi level are averaged over about 0.1 eV, so beside a steep edge they take in its tail.", "The rest of the states lies in shells that aren't named, such as most elements' outer s, or in no orbital, as between the atoms. Most metals' empty p shells aren't projected on, so their neighbours' counts and shares take in part of that weight.", "The d shell of Y is wide enough to take in part of the neighbours' states, so its weight in the filled states and at the Fermi level can be too high.", "These states are calculated without spin–orbit coupling, which would split Ir 5d."], "structure": {"cell": {"a": 12.979, "b": 7.57, "c": 9.437}, "sites": [["Y", "8g", 0.1616, 0.167, 0.25], ["Ir", "4a", 0, 0, 0], ["Ir", "8e", 0.328, 0, 0], ["Al", "4c", 0, 0.8699, 0.25], ["Al", "8f", 0, 0.3336, 0.0487], ["Al", "8g", 0.1043, 0.5562, 0.25], ["Al", "16h", 0.1669, 0.1684, 0.5736]], "relaxed_in": "r²SCAN", "starting_structure": "a calculated one from the Materials Project"}, "values": {"filled_shells": {"Y 4d": {"electrons_per_atom": 2.4, "centre_eV": -2.39, "lower_mark_eV": -6.1, "upper_mark_eV": -0.4}, "Ir 5d": {"electrons_per_atom": 8.2, "centre_eV": -3.22, "lower_mark_eV": -5.1, "upper_mark_eV": -1.4}, "Al 3p": {"electrons_per_atom": 2.1, "centre_eV": -3.6, "lower_mark_eV": -7.7, "upper_mark_eV": -0.7}}, "states_at_the_fermi_level_per_eV_per_atom": 0.31, "mean_states_per_eV_per_atom_in_ranges_from_the_fermi_level": {"−1.5 to 0 eV": 0.5, "−0.3 to 0 eV": 0.36, "0 to 0.3 eV": 0.25, "0 to 1.5 eV": 0.12}, "shares_at_the_fermi_level_percent": {"Al 3p": 42, "Y 4d": 27, "Ir 5d": 19, "the rest": 11}, "states_at_the_fermi_level_per_eV_per_atom_of_its_element": {"Y 4d": 0.6, "Ir 5d": 0.28, "Al 3p": 0.2}}, "ground_state": {"method": "r²SCAN", "program": "our DFT code", "energy_above_hull_meV_per_atom": 0, "magnetic_order": "none"}, "notes_on_the_results": {"notes": ["Within 1.5 eV of the Fermi level the density of states, per eV and atom and averaged over about 0.1 eV, is highest (0.61) at −1.20 eV. Within 1.5 eV of the Fermi level it is lowest (0.015) at +1.20 eV."]}, "run_times": {"this_property": ["Our DFT code, r²SCAN single point with density of states (28 atoms, 144 k-points, 700-point k-mesh for the density of states): 54 s on 16 vCPUs (AMD EPYC)."]}}